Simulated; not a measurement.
{"formula": "CdAlAsSe", "space_group": "R3m", "property": "vacancy", "of": {"defect": "As vacancy", "charge": 0}, "method": {"name": "r²SCAN+rVV10 supercell, relaxed in a fixed cell", "program": "dft", "known_error": "In 25 pure metals the vacancy's energy was 0.3 eV from the measured one on average and up to 1.1 eV off, and five vacancies other than O's in compounds with a gap were 0.2 to 1.1 eV too low; no alloy or metallic compound was checked, and of magnetic compounds only two oxides, whose O vacancies were 0.3 and 0.9 eV too high."}, "notes": ["It is in a supercell of 64 atoms that repeats every 11.7 Å.", "In the compound the chemical potential of As is at most its element's, and wherever it is lower, the vacancy costs less by as much.", "Only the neutral defect was calculated, though in a crystal with a gap a charged one may cost less.", "The remaining notes are on the crystal's structure and ground state.", "The gap in r²SCAN+rVV10 is typically 20 to 30% too narrow, by our tests."], "values": {"formation_energy_with_its_atom_put_in_its_element_eV": 4.02, "the_same_with_no_atom_moved_eV": 4.86, "element_as": "grey As (space group R-3m)", "change_of_net_moment_muB": 1.0}, "structure": {"cell": {"a": 4.104, "c": 20.663}, "sites": [["Cd", "3a", 0, 0, 0], ["Al", "3a", 0, 0, 0.4935], ["As", "3a", 0, 0, 0.1254], ["Se", "3a", 0, 0, 0.6105]], "relaxed_in": "r²SCAN+rVV10", "starting_structure": "a calculated one, made by putting other elements into a structure from the Materials Project or the Crystallography Open Database and relaxing it with the learned potential PET-OMat"}, "ground_state": {"method": "r²SCAN+rVV10", "program": "dft", "energy_above_hull_meV_per_atom": 11, "magnetic_order": "none"}, "notes_on_the_results": {"notes": ["Relaxing moves the nearest atoms: 3 Al by 0.17 Å outwards; 1 Cd by 1.68 Å inwards. The distances that shorten by 0.4 Å or more, to under 3.6 Å, are 3 Al–Cd from 4.07 to 3.00 Å.", "The crystal's gap in r²SCAN+rVV10 is 1.62 eV, and the vacancy leaves 1.0 electrons in it, about 0.9 eV above the valence band, and 1.0 empty states in it, about 1.1 eV above the valence band. Further empty levels lie down to about 0.2 eV under the conduction band.", "A learned potential (PET-OMat) gave DFT its first guess, and found no other low minimum by pushing the atoms around this vacancy. From the undistorted crystal, DFT reached the same energy."]}, "run_times": {"this_property": ["The learned potential PET-OMat, relaxations of a supercell with a vacancy (63 atoms, 1 defect position): 48 s on 16 vCPUs (AMD EPYC).", "r²SCAN+rVV10 relaxation in a fixed cell, 5 runs (4 k-points): from 26 s (63 atoms, 5 steps) to 40 s (63 atoms, 13 steps) on 16 vCPUs (AMD EPYC), summing to 2.7 min.", "r²SCAN+rVV10 single point, 6 runs (63 atoms, spin-polarised): from 22 s (4 k-points) to 90 s (3×3×3 k-mesh) on 16 vCPUs (AMD EPYC), summing to 3.4 min.", "r²SCAN+rVV10 single point, 2 runs (4 atoms): 3 s (64 k-points) and 5 s (432 k-points) on 4 vCPUs (AMD EPYC 9R45).", "Together these used 1.8 vCPU-hours.", "Its runs, timed or not, include those on the perfect crystal, but not any shared ones behind its element's energy."]}}